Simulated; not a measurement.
{"formula": "Li2LaSbSe4", "space_group": "Imma", "property": "Mössbauer parameters", "of": {"nucleus": "121Sb"}, "method": {"name": "r²SCAN+rVV10", "program": "dft", "known_error": "In our tests its isomer shifts missed 16 measured ones by 0.5 mm/s on average, and its quadrupole couplings missed 83 measured ones of various elements, three of them Sb's, by 10% in the median."}, "notes": ["The parameters are for atoms at rest. Velocities are for the γ ray of 37.13 keV. The coupling is eQVzz, for the ground level's tabulated quadrupole moment Q of −543 mb (Stone, IAEA, INDC(NDS)-0833, 2021).", "The isomer shift is against InSb, from the density at the nucleus by a straight line that is fitted to the measured shifts of 16 sites. In our tests that line put InSb itself at +0.47 mm/s, and not at zero. How well it ranks similar crystals hasn't been tested.", "Spin–orbit coupling is left out, which can move the gradients at and beside Sb. In our tests it moved some heavy elements' by next to nothing, and Bi's in Bi₂Se₃ by over half.", "The remaining notes are on the crystal's structure and ground state.", "The gap in r²SCAN+rVV10 is typically 20 to 30% too narrow, by our tests."], "values": {"sites": {"Sb": {"isomer_shift_mm_per_s": -8.28, "quadrupole_coupling_mm_per_s": 0.54, "Vzz_1e21_V_per_m2": -1.24, "asymmetry": 0.37, "Vzz_axis": "at 79° to its shortest bond (to Se)"}}}, "structure": {"cell": {"a": 8.085, "b": 8.353, "c": 11.573}, "sites": [["Li", "4a", 0, 0, 0], ["Li", "4c", 0.25, 0.25, 0.25], ["La", "4b", 0, 0, 0.5], ["Sb", "4d", 0.25, 0.25, 0.75], ["Se", "8h", 0, 0.0016, 0.7581], ["Se", "8i", 0.2377, 0.25, 0.9994]], "relaxed_in": "r²SCAN+rVV10", "starting_structure": "a calculated one from the Alexandria database"}, "ground_state": {"method": "r²SCAN+rVV10", "program": "dft", "energy_above_hull_meV_per_atom": 40, "magnetic_order": "none"}, "notes_on_the_results": {"notes": ["By Löwdin's projections, Sb's valence shell holds 1.95 s and 2.34 p electrons, of which the p orbital along the axis of Vzz holds 0.79 electrons, and the two across it 0.78 each on average. These counts move charge from anions to cations, so they compare only between sites with like neighbours, and to about 0.03 electron. In our tests an imbalance of under 0.2 electron followed the gradient poorly. In a few test crystals an s electron was worth about −19 mm/s of shift, and a p electron +1."]}, "run_times": {"this_property": ["r²SCAN+rVV10 single point with electric field gradients (16 atoms, 5×5×5 k-mesh): 29 s on 16 vCPUs (Intel Xeon).", "r²SCAN+rVV10 single point (16 atoms, 5×5×5 k-mesh): 17 s on 16 vCPUs (Intel Xeon).", "Together these used 12 vCPU-minutes."]}}